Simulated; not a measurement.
{"formula": "CoNiP", "space_group": "F-43m", "property": "relaxed structure and formation energy", "method": {"name": "r²SCAN", "program": "dft", "known_error": "On magnetic metals in our tests, it missed measured formation enthalpies by 0.08 eV per atom and volumes by 2% on average. Its competing phases and elements may have used one too. Put on one zero, their energies agreed within 0.13 meV per atom in nine of ten, but about one magnetic run in fifty ended in another state."}, "notes": ["A learned potential took the relaxation's first steps, and DFT finished it. No distortion of lower symmetry was looked for, except any that an order of spins or orbitals brings, so the crystal may be unstable against one.", "The hull is built from a list of measured and predicted phases of these elements, in the same method. Most of those were relaxed by a learned potential and then loosely by DFT, which in a few left the potential's cell as it was.", "In our tests the cohesive energies of 22 transition metals missed by 0.4 eV per atom on average, and a compound carries its elements' errors in proportion.", "The states at the Fermi level are averaged over about 0.1 eV.", "r²SCAN puts the magnetic metals Cr, Fe and Co too low in energy beside many of their compounds, so one that has been made can seem unstable, most of all where that element is among its competing phases. In our tests, the formation energies of CoSb, Co₂P, Zr₂Co, HfCo₂, FeGe, FeSi and Cr₃Si lay about 0.1 to 0.2 eV per atom above measured ones, but those of Pt's alloys with Cr or Fe (CrPt₃, FePt, FePt₃ and Fe₃Pt) lay about as far below.", "r²SCAN can give a metal moments that are too large, or that the real one lacks, and can choose the wrong order."], "values": {"formation_energy_eV_per_atom": -0.506, "energy_above_hull_meV_per_atom": 0, "cohesive_energy_eV_per_atom": 4.76, "band_gap_eV": 0.0, "states_at_fermi_level_per_eV_per_atom": 0.41, "unenhanced_sommerfeld_coefficient_mJ_per_K2_per_mol_of_atoms": 0.97, "density_g_per_cm3": 7.18, "volume_Å3_per_atom": 11.46, "magnetic_order": "antiferromagnetic", "kind_of_order_is_decided_in_this_method": true, "net_moment_μB_per_formula_unit": 0.0, "dimensions_of_bonding": 3, "is_polar": false, "nearest_neighbours_Å": {"Co–P": 2.24, "Ni–P": 2.24}, "neighbours": {"Co": "4 P at 2.24 Å and 6 Ni at 2.58 Å [CoP₄ tetrahedron]", "Ni": "4 P at 2.24 Å and 6 Co at 2.58 Å [NiP₄ tetrahedron]", "P": "4 Ni at 2.24 Å and 4 Co at 2.24 Å [PNi₄Co₄ cube]"}, "shortest_distances_of_other_pairs_Å": {"Co–Co": 3.65, "Ni–Ni": 3.65}, "lowest_mixture_of_other_formulas": [{"formula": "Co2P", "space_group": "Fm-3m", "share_of_atoms": 0.5, "formation_energy_eV_per_atom": -0.455, "structure_is_by_analogy": true}, {"formula": "Ni2P", "space_group": "Fm-3m", "share_of_atoms": 0.5, "formation_energy_eV_per_atom": -0.524, "structure_is_from": "Alexandria"}], "energy_above_that_mixture_meV_per_atom": -16}, "structure": {"cell": {"a": 5.162}, "sites": [["Co", "4a", 0, 0, 0], ["Ni", "4b", 0.5, 0.5, 0.5], ["P", "4c", 0.25, 0.25, 0.25]], "relaxed_in": "r²SCAN", "before_relaxation": {"source": "a calculated one from the Alexandria database", "space_group": "F-43m", "cell": {"a": 5.199}, "sites": [["Co", "4a", 0, 0, 0], ["Ni", "4b", 0.5, 0.5, 0.5], ["P", "4c", 0.25, 0.25, 0.25]]}}, "notes_on_the_results": {"notes": ["Through its 4 P, Co shares edges with 6 Ni, and corners with 12 Co (Co–P–Co 109°) and 4 Ni. Through its 4 P, Ni shares edges with 6 Co, and corners with 4 Co and 12 Ni (Ni–P–Ni 109°).", "The formation energy is relative to ferromagnetic fcc Co (lower in r²SCAN than its usual form), ferromagnetic fcc Ni and black P (measured enthalpies usually start from red P or else from white P, which lies higher).", "The Co₂P in the mixture lies 50 meV per atom below a measured form, which is in space group Pnma (COD 9009202).", "The Ni₂P in the mixture lies 33 meV per atom below a measured form, which is in space group P-62m (COD 1537576).", "Another structure of this formula, one built by analogy with a form of FeCoP, in space group Pnma, lies 4 meV per atom below the crystal, which counts as a tie, and its volume is about 7% smaller."]}, "run_times": {"relaxation_and_ground_state": ["The learned potential PET-OMat, first guess at the structure, which DFT may not use (3 atoms): 7 s on 4 vCPUs (AMD EPYC).", "r²SCAN single point, 7 runs: from 5 s (3 atoms, 11×11×11 k-mesh, light settings) to 25 s (6 atoms, 864 k-points, spin-polarised, light settings) on 4 vCPUs (AMD EPYC), summing to 78 s.", "r²SCAN single point (6 atoms, 2,916 k-points, spin-polarised): 10 s on 16 vCPUs (AMD EPYC).", "r²SCAN relaxation, 4 runs: from 7 s (3 atoms, 10×10×10 k-mesh, 4 steps) to 20 s (6 atoms, 490 k-points, spin-polarised, 5 steps) on 4 vCPUs (AMD EPYC), summing to 52 s.", "r²SCAN relaxation (6 atoms, 2,916 k-points, spin-polarised, 5 steps): 14 s on 16 vCPUs (AMD EPYC).", "r²SCAN single point with band energies (6 atoms, 2,916 k-points, bands at 288 k-points, spin-polarised): 23 s on 16 vCPUs (AMD EPYC).", "Together these used 22 vCPU-minutes."]}}